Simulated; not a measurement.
{"material": "Au(111) on MgGa₂O₄(001) (spinel structure)", "family": "metal films on oxides and halides", "design": {"metal": "Au(111)", "substrate": "MgGa2O4(001)"}, "interface": "Au(111) on MgGa₂O₄(001) (spinel structure)", "metal_structure": "fcc", "model": "A clean film on a clean face, at 0 K. It is strained to a common cell with at least six of its atoms to a layer, and never to a smaller one or a multiple of that, even where the two lattices match, so it usually meets the face at many different sites. The work of adhesion is the work to part them, or twice the metal's surface energy if that is less. The contact angle follows from it by the Young–Dupré equation.", "method": "r²SCAN+rVV10 with PAW at 450 eV, in the DFT code. The learned potential PET-MAD searched for the face's reconstruction and the film's placing, and DFT relaxed the lowest that it found, with the ceramic's lower half held and the film's outer layers rigid. There is no dipole correction. Each material's crystal and surface energy, and an insulator's band edges, were calculated once beforehand, and aren't among this design's timed runs.", "check_against_measurements": {"summary": "The work of adhesion was compared with published wetting, mostly read at second hand (Harding 1970, Ogino 1973, Li 1992, Gladkikh 2015, and others). Nearly all is of liquid drops, whose works were divided by 0.78, the median ratio of the liquids' measured tensions to the calculated surface energies. On 46 pairs, changes were 0.73 J/m² off, against 0.84 for predicting none, but changes of substrate alone were no better than predicting none, and Fe, Co and Ni on silica came out about 1 J/m² too low. So the least change is supported only for a change of metal. A single contact angle, fitted to all pairs, does better, at 0.60. Pairs that reacted in the laboratory were left out, though some are allowed here, such as Ti on MgO. The angle was not scored, and the height and the barrier are unchecked. Three pairs that were found later, on Y₂O₃ and BaTiO₃, were missed by 0.4 to 0.6 J/m², and leave those figures nearly as they are. Only 16 of the listed crystals were compared, so the rest are unchecked, as are films of Sb, Bi and compounds.", "properties": {"work of adhesion": {"bar": "missed, with an error in a change of 0.73 J/m² where at most 0.45 was allowed, and 73% of signs right where 80% were needed", "least_change_taken_as_resolved": "0.8 J/m²"}}, "failed": {"a work of adhesion's change between two substrates": "an error in a change of 0.68 J/m², against a bar of 0.45 and 0.60 for predicting no change"}}, "warnings": ["This face is polar, so half of its outermost plane was moved to the slab's other side. A real one may be compensated otherwise.", "To fit the cell, the film is strained by over 7% in one direction, far more than a thick film would hold. The work to part is that strained film's, while the metal's surface energy, which sets the contact angle and caps the work of adhesion, is the unstrained one."], "work_of_adhesion_J_per_m2": 0.72, "work_to_part_J_per_m2": 0.72, "work_to_part_before_sides_relax_J_per_m2": 0.77, "work_to_part_by_PET_MAD_J_per_m2": 0.25, "given_back_as_sides_relax_J_per_m2": {"film": 0.01, "ceramic": 0.04}, "contact_angle_degrees": 114, "metal_surface_energy_J_per_m2": 1.22, "ceramic_surface_energy_mean_of_both_faces_J_per_m2": 1.37, "first_layer_above_highest_ceramic_atom_angstrom": 2.61, "first_layer_to_nearest_ceramic_atom": {"Au–Mg": {"least_angstrom": 3.0, "mean_angstrom": 3.73, "film_atoms": 19, "film_atoms_near_the_least": 5, "near_means_within_angstrom": 0.35}, "Au–O": {"least_angstrom": 2.58, "mean_angstrom": 3.01, "film_atoms": 19, "film_atoms_near_the_least": 7, "near_means_within_angstrom": 0.35}, "Au–Ga": {"least_angstrom": 2.9, "mean_angstrom": 3.41, "film_atoms": 19, "film_atoms_near_the_least": 8, "near_means_within_angstrom": 0.35}}, "in_the_top_angstrom_of_a_cell_of_the_bare_face": "8 O, 3 Mg and 4 Ga", "area_angstrom2": 138.4, "film_principal_strains": [0.0998, -0.0899], "angle_as_laid_between_film_shortest_in_plane_bond_and_face_shortest_repeat_degrees": 15.9, "k_mesh": [3, 2, 1], "electron_barrier_with_HSE06_edges_eV": 2.29, "ceramic_HSE06_gap_on_its_mesh_eV": 5.2, "barrier_range_over_the_middle_atoms_eV": 0.45, "barrier_definition": "The bulk's HSE06 conduction edge, lined up on the electrostatic potential at the slab's middle atoms, less the slab's r²SCAN+rVV10 Fermi level. The range is the span of those atoms' line-ups. That span is between single sites of a thin, relaxed slab, and isn't the mean's error. In 173 test designs the innermost atoms alone moved the mean by at most about 0.25 eV.", "bulk_HSE06_and_r2SCAN_edges_seconds_on_16_CPUs": 27, "structure_relaxed_by_PET_MAD": {"cell_angstrom": [[5.883, 5.883, 0.0], [-11.766, 11.766, 0.0], [0.0, 0.0, 27.502]], "elements": ["Mg", "Mg", "O", "O", "O", "O", "O", "O", "O", "O", "Ga", "Ga", "Ga", "Ga", "Ga", "Ga", "Ga", "Ga", "O", "O", "O", "O", "O", "O", "O", "O", "Mg", "Mg", "Mg", "Mg", "O", "O", "O", "O", "O", "O", "O", "O", "Ga", "Ga", "Ga", "Ga", "Ga", "Ga", "Ga", "Ga", "O", "O", "O", "O", "O", "O", "O", "O", "Mg", "Mg", "Mg", "Mg", "O", "O", "O", "O", "O", "O", "O", "O", "Ga", "Ga", "Ga", "Ga", "Ga", "Ga", "Ga", "Ga", "O", "O", "O", "O", "O", "O", "O", "O", "Mg", "Mg", "Mg", "Mg", "O", "O", "O", "O", "O", "O", "O", "O", "Ga", "Ga", "Ga", "Ga", "Ga", "Ga", "Ga", "Ga", "O", "O", "O", "O", "O", "O", "O", "O", "Mg", "Mg", "Au", "Au", "Au", "Au", "Au", "Au", "Au", "Au", "Au", "Au", "Au", "Au", "Au", "Au", "Au", "Au", "Au", "Au", "Au", "Au", "Au", "Au", "Au", "Au", "Au", "Au", "Au", "Au", "Au", "Au", "Au", "Au", "Au", "Au", "Au", "Au", "Au", "Au", "Au", "Au", "Au", "Au", "Au", "Au", "Au", "Au", "Au", "Au", "Au", "Au", "Au", "Au", "Au", "Au", "Au", "Au", "Au", "Au", "Au", "Au", "Au", "Au", "Au", "Au", "Au", "Au", "Au", "Au", "Au", "Au", "Au", "Au", "Au", "Au", "Au", "Au"], "positions_angstrom": [[-1.439, 1.466, 5.757], [-7.322, 7.349, 5.757], [0.004, 5.614, 5.52], [-5.879, 11.498, 5.52], [-0.006, 11.727, 5.5], [-5.889, 17.61, 5.5], [0.004, 2.979, 5.5], [-5.88, 8.862, 5.5], [-0.006, 9.092, 5.522], [-5.889, 14.975, 5.522], [-7.309, 16.177, 5.784], [-1.426, 10.294, 5.784], [-1.409, 4.402, 5.764], [-7.292, 10.286, 5.764], [1.422, 4.412, 5.784], [-4.461, 10.296, 5.784], [1.407, 10.305, 5.764], [-4.476, 16.188, 5.764], [3.06, 5.731, 5.735], [-2.824, 11.614, 5.735], [-3.066, 5.73, 5.709], [-8.949, 11.613, 5.709], [2.822, 3.096, 5.731], [-3.061, 8.98, 5.731], [-2.819, 3.093, 5.712], [-8.702, 8.976, 5.712], [1.44, 1.476, 5.753], [-4.443, 7.359, 5.753], [-0.002, 7.354, 6.497], [-5.885, 13.237, 6.497], [1.621, 4.428, 7.716], [-4.262, 10.312, 7.716], [-4.273, 4.397, 7.688], [-10.156, 10.281, 7.688], [4.261, 4.395, 7.716], [-1.622, 10.278, 7.716], [-1.611, 4.428, 7.688], [-7.494, 10.312, 7.688], [-8.793, 14.712, 7.816], [-2.91, 8.828, 7.816], [2.905, 8.835, 7.774], [-2.978, 14.718, 7.774], [-2.906, 5.873, 7.773], [-8.789, 11.756, 7.773], [2.908, 5.879, 7.814], [-2.975, 11.763, 7.814], [-1.558, 7.348, 7.798], [-7.441, 13.232, 7.798], [4.197, 7.361, 7.781], [-1.686, 13.244, 7.781], [-4.199, 7.348, 7.779], [-10.082, 13.231, 7.779], [1.556, 7.36, 7.799], [-4.328, 13.243, 7.799], [-0.0, 10.296, 8.787], [-5.883, 16.179, 8.787], [-0.0, 4.412, 8.787], [-5.883, 10.296, 8.787], [-2.936, 8.609, 9.799], [-8.818, 14.496, 9.806], [2.939, 8.731, 9.767], [-2.95, 14.623, 9.767], [-2.933, 5.973, 9.766], [-8.819, 11.859, 9.768], [2.937, 6.095, 9.803], [-2.95, 11.988, 9.797], [-10.299, 13.208, 9.744], [-4.423, 7.33, 9.748], [1.456, 7.381, 9.788], [-4.424, 13.276, 9.782], [-1.458, 7.317, 9.783], [-7.34, 13.212, 9.786], [-1.466, 1.499, 9.744], [-7.344, 7.386, 9.745], [-0.014, 2.792, 9.876], [-5.908, 8.686, 9.891], [0.016, 8.683, 9.901], [-5.865, 14.581, 9.92], [0.02, 0.144, 9.881], [-5.865, 6.033, 9.875], [-0.016, 6.011, 9.917], [-5.902, 11.909, 9.898], [2.942, 5.873, 11.851], [-2.934, 11.751, 11.835], [-2.936, 4.41, 11.024], [-8.827, 10.298, 11.029], [-1.323, 7.456, 11.853], [-7.203, 13.339, 11.857], [-1.318, 1.368, 11.833], [-7.209, 7.247, 11.832], [1.323, 1.572, 11.836], [-4.558, 7.458, 11.826], [1.328, 7.248, 11.855], [-4.558, 13.135, 11.853], [-5.863, 17.622, 11.82], [0.021, 11.736, 11.824], [-0.018, 5.857, 11.865], [-5.886, 11.716, 11.826], [-0.009, 2.974, 11.813], [-5.913, 8.847, 11.853], [0.001, 8.875, 11.838], [-5.856, 14.734, 11.866], [1.427, 4.396, 12.086], [-4.474, 10.304, 12.049], [1.235, 10.294, 12.03], [-4.65, 16.189, 12.072], [-1.417, 10.299, 12.029], [-7.291, 16.185, 12.099], [-1.223, 4.405, 12.052], [-7.124, 10.304, 12.052], [-2.948, 8.836, 11.838], [2.945, 2.942, 11.86], [-5.697, 18.941, 14.837], [-1.438, 22.103, 14.805], [-2.898, 19.267, 14.834], [-7.026, 21.392, 14.816], [-8.508, 18.738, 14.836], [-4.236, 21.696, 14.809], [-8.175, 23.923, 14.838], [-9.798, 21.195, 14.818], [-5.394, 24.202, 14.822], [-10.958, 23.689, 14.804], [-6.662, 26.647, 14.841], [-12.206, 26.117, 14.786], [-13.722, 23.278, 14.879], [-9.439, 26.395, 14.879], [-13.452, 28.558, 14.801], [-14.966, 25.752, 14.827], [-10.647, 28.918, 14.85], [-16.241, 28.216, 14.808], [-11.88, 31.417, 14.824], [-4.379, 20.078, 17.243], [-5.953, 17.27, 17.223], [-1.595, 20.402, 17.236], [-5.638, 22.54, 17.228], [-7.169, 19.762, 17.256], [-2.86, 22.866, 17.207], [-6.867, 25.016, 17.261], [-8.423, 22.232, 17.24], [-9.97, 19.467, 17.244], [-9.657, 24.709, 17.266], [-11.213, 21.944, 17.231], [-10.897, 27.2, 17.254], [-12.441, 24.421, 17.249], [-8.105, 27.496, 17.264], [-12.15, 29.675, 17.223], [-13.673, 26.892, 17.231], [-9.349, 29.975, 17.256], [-14.935, 29.352, 17.219], [-16.454, 26.577, 17.245], [-3.024, 21.151, 19.635], [-4.572, 18.364, 19.635], [-6.12, 15.577, 19.635], [-4.263, 23.628, 19.635], [-5.811, 20.841, 19.635], [-7.359, 18.054, 19.635], [-5.501, 26.105, 19.635], [-7.049, 23.318, 19.635], [-8.598, 20.532, 19.635], [-8.288, 25.796, 19.635], [-9.836, 23.009, 19.635], [-9.526, 28.273, 19.635], [-11.075, 25.486, 19.635], [-12.623, 22.699, 19.635], [-10.765, 30.75, 19.635], [-12.313, 27.963, 19.635], [-13.861, 25.176, 19.635], [-13.552, 30.44, 19.635], [-15.1, 27.653, 19.635], [-5.914, 19.087, 22.002], [-1.579, 22.183, 22.002], [-3.127, 19.396, 22.002], [-7.152, 21.564, 22.002], [-8.701, 18.777, 22.002], [-4.366, 21.873, 22.002], [-8.391, 24.041, 22.002], [-9.939, 21.254, 22.002], [-5.604, 24.351, 22.002], [-11.178, 23.731, 22.002], [-6.843, 26.828, 22.002], [-12.416, 26.208, 22.002], [-13.965, 23.422, 22.002], [-9.63, 26.518, 22.002], [-13.655, 28.686, 22.002], [-15.203, 25.899, 22.002], [-10.868, 28.995, 22.002], [-16.442, 28.376, 22.002], [-12.107, 31.472, 22.002]]}, "structure_relaxed_by_DFT": {"cell_angstrom": [[5.883, 5.883, 0.0], [-11.766, 11.766, 0.0], [0.0, 0.0, 27.502]], "elements": ["Mg", "Mg", "O", "O", "O", "O", "O", "O", "O", "O", "Ga", "Ga", "Ga", "Ga", "Ga", "Ga", "Ga", "Ga", "O", "O", "O", "O", "O", "O", "O", "O", "Mg", "Mg", "Mg", "Mg", "O", "O", "O", "O", "O", "O", "O", "O", "Ga", "Ga", "Ga", "Ga", "Ga", "Ga", "Ga", "Ga", "O", "O", "O", "O", "O", "O", "O", "O", "Mg", "Mg", "Mg", "Mg", "O", "O", "O", "O", "O", "O", "O", "O", "Ga", "Ga", "Ga", "Ga", "Ga", "Ga", "Ga", "Ga", "O", "O", "O", "O", "O", "O", "O", "O", "Mg", "Mg", "Mg", "Mg", "O", "O", "O", "O", "O", "O", "O", "O", "Ga", "Ga", "Ga", "Ga", "Ga", "Ga", "Ga", "Ga", "O", "O", "O", "O", "O", "O", "O", "O", "Mg", "Mg", "Au", "Au", "Au", "Au", "Au", "Au", "Au", "Au", "Au", "Au", "Au", "Au", "Au", "Au", "Au", "Au", "Au", "Au", "Au", "Au", "Au", "Au", "Au", "Au", "Au", "Au", "Au", "Au", "Au", "Au", "Au", "Au", "Au", "Au", "Au", "Au", "Au", "Au", "Au", "Au", "Au", "Au", "Au", "Au", "Au", "Au", "Au", "Au", "Au", "Au", "Au", "Au", "Au", "Au", "Au", "Au", "Au", "Au", "Au", "Au", "Au", "Au", "Au", "Au", "Au", "Au", "Au", "Au", "Au", "Au", "Au", "Au", "Au", "Au", "Au", "Au"], "positions_angstrom": [[-1.439, 1.466, 5.757], [-7.322, 7.349, 5.757], [0.004, 5.614, 5.52], [-5.879, 11.498, 5.52], [-0.006, 11.727, 5.5], [-5.889, 17.61, 5.5], [0.004, 2.979, 5.5], [-5.88, 8.862, 5.5], [-0.006, 9.092, 5.522], [-5.889, 14.975, 5.522], [-7.309, 16.177, 5.784], [-1.426, 10.294, 5.784], [-1.409, 4.402, 5.764], [-7.292, 10.286, 5.764], [1.422, 4.412, 5.784], [-4.461, 10.296, 5.784], [1.407, 10.305, 5.764], [-4.476, 16.188, 5.764], [3.06, 5.731, 5.735], [-2.824, 11.614, 5.735], [-3.066, 5.73, 5.709], [-8.949, 11.613, 5.709], [2.822, 3.096, 5.731], [-3.061, 8.98, 5.731], [-2.819, 3.093, 5.712], [-8.702, 8.976, 5.712], [1.44, 1.476, 5.753], [-4.443, 7.359, 5.753], [-0.002, 7.354, 6.497], [-5.885, 13.237, 6.497], [1.621, 4.428, 7.716], [-4.262, 10.312, 7.716], [-4.273, 4.397, 7.688], [-10.156, 10.281, 7.688], [4.261, 4.395, 7.716], [-1.622, 10.278, 7.716], [-1.611, 4.428, 7.688], [-7.494, 10.312, 7.688], [-8.793, 14.712, 7.816], [-2.91, 8.828, 7.816], [2.905, 8.835, 7.774], [-2.978, 14.718, 7.774], [-2.906, 5.873, 7.773], [-8.789, 11.756, 7.773], [2.908, 5.879, 7.814], [-2.975, 11.763, 7.814], [-1.558, 7.348, 7.798], [-7.441, 13.232, 7.798], [4.197, 7.361, 7.781], [-1.686, 13.244, 7.781], [-4.199, 7.348, 7.779], [-10.082, 13.231, 7.779], [1.556, 7.36, 7.799], [-4.328, 13.243, 7.799], [0.0, 10.296, 8.787], [-5.883, 16.179, 8.787], [0.0, 4.412, 8.787], [-5.883, 10.296, 8.787], [-2.934, 8.615, 9.786], [-8.818, 14.501, 9.794], [2.939, 8.732, 9.756], [-2.952, 14.627, 9.755], [-2.931, 5.97, 9.754], [-8.82, 11.858, 9.756], [2.937, 6.086, 9.793], [-2.951, 11.982, 9.786], [-10.3, 13.206, 9.742], [-4.421, 7.331, 9.753], [1.455, 7.381, 9.789], [-4.423, 13.276, 9.782], [-1.457, 7.319, 9.787], [-7.338, 13.212, 9.786], [-1.467, 1.497, 9.746], [-7.344, 7.386, 9.752], [-0.014, 2.793, 9.861], [-5.908, 8.692, 9.879], [0.018, 8.685, 9.893], [-5.865, 14.587, 9.909], [0.02, 0.139, 9.869], [-5.862, 6.031, 9.862], [-0.014, 6.006, 9.907], [-5.901, 11.909, 9.884], [2.94, 5.879, 11.834], [-2.933, 11.76, 11.82], [-2.937, 4.412, 11.01], [-8.824, 10.3, 11.013], [-1.329, 7.448, 11.824], [-7.208, 13.337, 11.828], [-1.322, 1.367, 11.808], [-7.211, 7.252, 11.801], [1.328, 1.567, 11.807], [-4.553, 7.459, 11.798], [1.332, 7.248, 11.83], [-4.552, 13.145, 11.823], [-5.858, 17.627, 11.808], [0.023, 11.734, 11.81], [-0.022, 5.856, 11.853], [-5.886, 11.723, 11.814], [-0.012, 2.967, 11.798], [-5.91, 8.852, 11.838], [0.005, 8.871, 11.835], [-5.851, 14.733, 11.853], [1.433, 4.39, 12.063], [-4.473, 10.311, 12.018], [1.239, 10.292, 12.005], [-4.647, 16.193, 12.049], [-1.415, 10.305, 11.997], [-7.291, 16.184, 12.08], [-1.219, 4.398, 12.025], [-7.123, 10.31, 12.028], [-2.944, 8.842, 11.82], [2.948, 2.935, 11.834], [-5.646, 18.948, 14.7], [-1.389, 22.06, 14.656], [-2.861, 19.26, 14.709], [-6.994, 21.388, 14.683], [-8.44, 18.703, 14.725], [-4.194, 21.702, 14.664], [-8.123, 23.927, 14.706], [-9.768, 21.136, 14.676], [-5.339, 24.217, 14.696], [-10.914, 23.647, 14.693], [-6.635, 26.649, 14.686], [-12.169, 26.077, 14.68], [-13.687, 23.275, 14.74], [-9.403, 26.372, 14.761], [-13.4, 28.545, 14.67], [-14.942, 25.734, 14.688], [-10.602, 28.88, 14.69], [-16.192, 28.216, 14.676], [-11.846, 31.367, 14.684], [-4.355, 20.076, 17.062], [-5.953, 17.261, 17.032], [-1.574, 20.396, 17.054], [-5.634, 22.531, 17.043], [-7.14, 19.764, 17.078], [-2.856, 22.847, 17.027], [-6.846, 25.013, 17.082], [-8.42, 22.222, 17.045], [-9.942, 19.458, 17.072], [-9.641, 24.698, 17.089], [-11.204, 21.926, 17.052], [-10.892, 27.191, 17.079], [-12.432, 24.403, 17.08], [-8.096, 27.488, 17.085], [-12.144, 29.662, 17.044], [-13.668, 26.88, 17.05], [-9.347, 29.964, 17.069], [-14.931, 29.337, 17.039], [-16.442, 26.572, 17.057], [-3.064, 21.158, 19.396], [-4.613, 18.371, 19.396], [-6.161, 15.584, 19.396], [-4.303, 23.635, 19.396], [-5.851, 20.848, 19.396], [-7.399, 18.061, 19.396], [-5.542, 26.112, 19.396], [-7.09, 23.325, 19.396], [-8.638, 20.538, 19.396], [-8.328, 25.802, 19.396], [-9.876, 23.016, 19.396], [-9.567, 28.28, 19.396], [-11.115, 25.493, 19.396], [-12.663, 22.706, 19.396], [-10.805, 30.757, 19.396], [-12.354, 27.97, 19.396], [-13.902, 25.183, 19.396], [-13.592, 30.447, 19.396], [-15.14, 27.66, 19.396], [-5.954, 19.094, 21.763], [-1.619, 22.19, 21.763], [-3.168, 19.403, 21.763], [-7.193, 21.571, 21.763], [-8.741, 18.784, 21.763], [-4.406, 21.88, 21.763], [-8.432, 24.048, 21.763], [-9.98, 21.261, 21.763], [-5.645, 24.358, 21.763], [-11.218, 23.738, 21.763], [-6.883, 26.835, 21.763], [-12.457, 26.215, 21.763], [-14.005, 23.428, 21.763], [-9.67, 26.525, 21.763], [-13.695, 28.692, 21.763], [-15.244, 25.906, 21.763], [-10.909, 29.002, 21.763], [-16.482, 28.383, 21.763], [-12.147, 31.479, 21.763]]}, "run_times": ["search of a film's placings with PET-MAD (188 atoms): 71 s on 16 vCPUs (AMD EPYC).", "r²SCAN+rVV10 relaxation of a slab, 5 runs (76 to 188 atoms): 61 to 681 s each on 16 vCPUs (AMD EPYC).", "r²SCAN+rVV10 levels of a slab (188 atoms): 193 s on 16 vCPUs (AMD EPYC)."]}